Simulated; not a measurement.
{"formula": "HfZr2Pd2Cu2As4", "space_group": "Pm", "property": "relaxed structure and formation energy", "method": {"name": "r²SCAN", "program": "dft", "known_error": "On compounds other than oxides and halides in our tests, it missed measured formation enthalpies by 0.06 eV per atom and volumes by 1.6% on average. Its competing phases and elements may have used any of our builds. Put on one zero, their energies agreed within 0.13 meV per atom in nine of ten, but about one magnetic run in fifty ended in another state."}, "notes": ["A learned potential took the relaxation's first steps, and DFT finished it. No distortion of lower symmetry was looked for, except any that an order of spins or orbitals brings, so the crystal may be unstable against one.", "The values with spin–orbit coupling rest on a further run, with no atom moved. All the others leave it out.", "The hull is built from a list of measured and predicted phases of these elements, in the same method. Most of those were relaxed by a learned potential and then loosely by DFT, which in a few left the potential's cell as it was.", "In our tests the cohesive energies of 22 transition metals missed by 0.4 eV per atom on average, and a compound carries its elements' errors in proportion.", "The states at the Fermi level are averaged over about 0.1 eV.", "A label such as Zr1 counts that element's sites, in the structure's order.", "Our list of phases has no other structure of this formula, so none was compared."], "values": {"formation_energy_eV_per_atom": -0.74, "energy_above_hull_meV_per_atom": 73, "cohesive_energy_eV_per_atom": 4.85, "band_gap_eV": 0.0, "states_at_fermi_level_per_eV_per_atom": 0.38, "unenhanced_sommerfeld_coefficient_mJ_per_K2_per_mol_of_atoms": 0.9, "density_g_per_cm3": 8.56, "volume_Å3_per_atom": 17.64, "magnetic_order": "none", "formation_energy_with_spin_orbit_eV_per_atom": -0.738, "band_gap_with_spin_orbit_eV": 0.0, "states_at_fermi_level_with_spin_orbit_per_eV_per_atom": 0.38, "dimensions_of_bonding": 3, "is_polar": true, "nearest_neighbours_Å": {"Cu–As": 2.39, "Pd–As": 2.48, "Zr–As": 2.65, "Hf–As": 2.74}, "neighbours": {"Hf": "5 As (2 at 2.74, 1 at 2.81 and 2 at 2.86 Å), 3 Cu (1 at 2.88 and 2 at 3.00 Å), 3 Pd (2 at 2.93 and 1 at 3.06 Å) and 2 Zr at 3.36 Å [1 more As at 3.83 Å]", "Zr1": "5 As (2 at 2.74, 1 at 2.83 and 2 at 2.88 Å), 3 Pd (2 at 2.96 and 1 at 3.16 Å), 3 Cu (1 at 3.00 and 2 at 3.04 Å), 2 Hf at 3.36 Å and 2 Zr at 3.42 and 3.46 Å", "Zr2": "5 As (1 at 2.65, 2 at 2.74 and 2 at 2.76 Å), 3 Pd (2 at 3.02 and 1 at 3.07 Å), 3 Cu (2 at 3.14 and 1 at 3.29 Å) and 2 Zr at 3.42 and 3.46 Å", "Pd1": "4 As (2 at 2.52, 1 at 2.64 and 1 at 2.68 Å), 2 Pd at 2.96 Å, 4 Zr (2 at 2.96 and 2 at 3.02 Å) and 1 Hf at 3.06 Å", "Pd2": "4 As (1 at 2.48, 2 at 2.60 and 1 at 2.64 Å), 2 Hf at 2.93 Å, 2 Pd at 2.96 Å and 2 Zr at 3.07 and 3.16 Å [PdAs₄ tetrahedron, angles 95 to 123°]", "Cu1": "4 As (3 at 2.47 and 1 at 2.53 Å), 2 Cu at 2.67 Å, 1 Hf at 2.88 Å and 4 Zr (2 at 3.04 and 2 at 3.14 Å) [CuAs₄ tetrahedron, angles 99 to 117°]", "Cu2": "4 As (1 at 2.39, 2 at 2.48 and 1 at 2.54 Å), 2 Cu at 2.67 Å, 2 Hf at 3.00 Å and 2 Zr at 3.00 and 3.29 Å [CuAs₄ tetrahedron, angles 100 to 114°]", "As1": "3 Cu (1 at 2.47 and 2 at 2.48 Å), 1 Pd at 2.64 Å and 4 Zr (2 at 2.76 and 2 at 2.88 Å)", "As2": "1 Cu at 2.53 Å, 3 Pd (2 at 2.60 and 1 at 2.68 Å), 4 Zr at 2.74 Å and 1 Hf at 2.81 Å", "As3": "1 Cu at 2.39 Å, 3 Pd (2 at 2.52 and 1 at 2.64 Å), 2 Hf at 2.74 Å and 1 Zr at 2.83 Å", "As4": "3 Cu (2 at 2.47 and 1 at 2.54 Å), 1 Pd at 2.48 Å, 1 Zr at 2.65 Å and 2 Hf at 2.86 Å"}, "shortest_distances_of_other_pairs_Å": {"Hf–Hf": 3.88}, "lowest_mixture_of_other_formulas": [{"formula": "Hf3Pd4As4", "space_group": "Pm", "share_of_atoms": 0.333, "formation_energy_eV_per_atom": -0.847, "structure_is_from": "OQMD"}, {"formula": "ZrAs", "space_group": "P6_3/mmc", "share_of_atoms": 0.312, "formation_energy_eV_per_atom": -1.332, "structure_is_from": "the Materials Project"}, {"formula": "Cu", "share_of_atoms": 0.182}, {"formula": "Zr3Pd4As4", "space_group": "Pm", "share_of_atoms": 0.095, "formation_energy_eV_per_atom": -0.934, "structure_is_from": "OQMD"}, {"formula": "PdAs2", "space_group": "Pa-3", "share_of_atoms": 0.078, "formation_energy_eV_per_atom": -0.345, "structure_is_from": "the Materials Project"}], "energy_above_that_mixture_meV_per_atom": 73}, "structure": {"cell": {"a": 6.553, "b": 3.88, "c": 7.633, "beta": 90.84}, "sites": [["Hf", "1a", 0, 0, 0], ["Zr", "1b", 0.0759, 0.5, 0.3538], ["Zr", "1b", 0.575, 0.5, 0.4914], ["Pd", "1a", 0.3851, 0, 0.2325], ["Pd", "1b", 0.6885, 0.5, 0.1026], ["Cu", "1a", 0.9198, 0, 0.6279], ["Cu", "1b", 0.1696, 0.5, 0.7402], ["As", "1a", 0.2889, 0, 0.5671], ["As", "1a", 0.7833, 0, 0.3157], ["As", "1b", 0.2927, 0.5, 0.0366], ["As", "1b", 0.7875, 0.5, 0.7901]], "relaxed_in": "r²SCAN", "before_relaxation": {"source": "a calculated one from the Open Quantum Materials Database", "space_group": "Pm", "cell": {"a": 6.567, "b": 3.898, "c": 7.665, "beta": 90.62}, "sites": [["Hf", "1a", 0, 0, 0], ["Zr", "1b", 0.0755, 0.5, 0.3549], ["Zr", "1b", 0.5726, 0.5, 0.4919], ["Pd", "1a", 0.3844, 0, 0.2321], ["Pd", "1b", 0.6883, 0.5, 0.1038], ["Cu", "1a", 0.9131, 0, 0.6274], ["Cu", "1b", 0.1681, 0.5, 0.7414], ["As", "1a", 0.2867, 0, 0.5679], ["As", "1a", 0.782, 0, 0.3148], ["As", "1b", 0.2934, 0.5, 0.0372], ["As", "1b", 0.7833, 0.5, 0.7916]]}}, "notes_on_the_results": {"notes": ["Through its 5 As, Hf shares edges with 2 Hf, 2 Zr, 3 Pd and 3 Cu, and corners with 4 Zr, 5 Pd and 3 Cu. Through its 5 As, Zr1 shares edges with 2 Hf, 4 Zr, 3 Pd and 3 Cu, and corners with 4 Zr (Zr–As–Zr 133 to 143°), 5 Pd and 3 Cu. Through its 5 As, Zr2 shares edges with 4 Zr, 3 Pd and 3 Cu, and corners with 4 Hf, 4 Zr (Zr–As–Zr 133 to 143°), 3 Pd and 5 Cu. Through its 4 As, Pd1 shares edges with 1 Hf, 4 Zr and 2 Pd, and corners with 3 Hf, 2 Zr, 2 Pd (Pd–As–Pd 101°) and 6 Cu. Through its 4 As, Pd2 shares edges with 2 Hf, 2 Zr and 2 Pd, and corners with 2 Hf, 6 Zr, 2 Pd (Pd–As–Pd 96°) and 6 Cu. Through its 4 As, Cu1 shares edges with 1 Hf, 4 Zr and 2 Cu, and corners with 3 Hf, 2 Zr, 6 Pd and 2 Cu (Cu–As–Cu 104°). Through its 4 As, Cu2 shares edges with 2 Hf, 2 Zr and 2 Cu, and corners with 6 Zr, 6 Pd and 2 Cu (Cu–As–Cu 103°).", "The formation energy is relative to hcp Hf, ω-Zr (lower in r²SCAN than its usual form), fcc Pd (ferromagnetic in r²SCAN, unlike the real metal; the moments lower that metal by about 10 meV per Pd atom), fcc Cu and black As (not its usual form).", "No lower state came from starting with parallel or opposed spins."]}, "run_times": {"relaxation_and_ground_state": ["The learned potential PET-MAD, first guess at the structure, which DFT may not use (11 atoms): 18 s on 4 vCPUs (AMD EPYC).", "r²SCAN single point, 5 runs (11 atoms): from 16 s (54 k-points, spin-polarised) to 29 s (180 k-points, light settings) on 4 vCPUs, summing to 2.1 min.", "r²SCAN single point, 9 runs: from 11 s (11 atoms, 168 k-points, spin-polarised, light settings) to 39 s (22 atoms, 96 k-points, spin-polarised, light settings) on 16 vCPUs (AMD EPYC), summing to 3.6 min.", "r²SCAN relaxation (11 atoms, 200 k-points, 6 steps): 25 s on 16 vCPUs (AMD EPYC).", "r²SCAN single point with band energies (11 atoms, 240 k-points, bands at 304 k-points): 36 s on 16 vCPUs (AMD EPYC).", "r²SCAN single point with density of states (11 atoms, 96 k-points, 768-point k-mesh for the density of states): 19 s on 16 vCPUs (AMD EPYC).", "r²SCAN+SOC single point with density of states (11 atoms, 96 k-points, 768-point k-mesh for the density of states): 77 s on 16 vCPUs (AMD EPYC).", "Together these used 1.8 vCPU-hours."]}}